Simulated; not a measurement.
{"formula": "Ba4Th3PuN8", "space_group": "R-3m", "property": "orbital make-up of the electronic states", "method": {"name": "r²SCAN, with Löwdin's projections of the states", "program": "our DFT code", "known_error": "In our tests on 61 crystals, our DFT code and VASP agreed within 0.05 eV on a centre and 1 point on a share nine times in ten, but another choice of orbitals often changes a share by 10 to 60% of itself, and typically moves a centre by 0.1 eV, or by 0.3 for an early metal's d and 0.7 for a metal's p."}, "notes": ["Our DFT code projects the states on free atoms' orbitals, made orthogonal by Löwdin's method, and our own script averages over energy, so counts and shares are approximate.", "A shell's centre is the mean energy of the middle 80% of its filled states, over all its element's atoms, and its marks are the means around their 10% and 90% points. Its count includes its share of the bonds, so a formally empty shell has one too.", "What a shell has below the lowest energy that is counted, as in the 2s bands of N, O and F, is left out, so its count can be short.", "Energies are from the Fermi level, and states are counted down to −12 eV, or −17 for Ba 5p. A shell may have gaps between its marks, so its centre is a mean and needn't be a level. Weight in a distant band can pull a mark far out, and the centre too.", "In reality the 5f states of Pu are much changed by spin–orbit coupling and by correlation, which are left out, so their figures are only a rough guide.", "Densities of states are of both spins, and are converged to about 5%, except beside narrow peaks and in dips. Those at the Fermi level are averaged over about 0.1 eV, so beside a steep edge they take in its tail.", "The rest of the states lies in shells that aren't named, such as most elements' outer s, or in no orbital, as between the atoms. Most metals' empty p shells aren't projected on, so their neighbours' counts and shares take in part of that weight.", "The empty d shell of Ba is projected on for the shares, and not for the counts.", "The d shells of Ba, Th and Pu are wide enough to take in part of the neighbours' states, so their weight in the filled states and at the Fermi level can be too high.", "The f shell of Th is empty in the free atom, so its count is mixed in from other states, and its weight in the filled states and at the Fermi level depends much on the projection.", "These states are calculated without spin–orbit coupling, which would split Ba 5p, Th 5f and Th 6d.", "The remaining notes are on the crystal's structure and ground state.", "A partly filled 5f shell has several states in r²SCAN, and a calculation can end in one that is up to 0.1 eV per atom above the lowest, with another gap and another ranking of the magnetic orders. In our tests, r²SCAN's volumes for metals with moments on plutonium ran from 6% too small to 10% too large.", "The ground state's moments on plutonium are the spins alone, without the orbital moments that spin–orbit coupling brings. The real moments on plutonium, and their order, may be quite different, and in many such metals they vanish.", "DFT can miss strong correlation in the 5f bands of plutonium, so the real states at the Fermi level may be quite different.", "r²SCAN can give a metal moments that are too large, or that the real one lacks, and can choose the wrong order."], "caution": "The crystal's structure or ground state is in some doubt; see the notes after the results.", "structure": {"cell": {"a": 7.488, "c": 19.243}, "sites": [["Ba", "3a", 0, 0, 0], ["Ba", "9e", 0.5, 0, 0], ["Th", "9d", 0.5, 0, 0.5], ["Pu", "3b", 0, 0, 0.5], ["N", "6c", 0, 0, 0.231], ["N", "18h", 0.1631, 0.8369, 0.5642]], "relaxed_in": "r²SCAN", "starting_structure": "a calculated one from the Alexandria database"}, "values": {"filled_shells": {"Ba 5p": {"electrons_per_atom": 5.9, "centre_eV": -13.11, "lower_mark_eV": -14.2, "upper_mark_eV": -11.8}, "Th 6d": {"electrons_per_atom": 1.8, "centre_eV": -2.25, "lower_mark_eV": -4.8, "upper_mark_eV": -1.1}, "Th 5f": {"electrons_per_atom": 0.6, "centre_eV": -1.51, "lower_mark_eV": -5.4, "upper_mark_eV": -0.7}, "Pu 6d": {"electrons_per_atom": 1.7, "centre_eV": -2.23, "lower_mark_eV": -6.0, "upper_mark_eV": -1.1}, "Pu 5f": {"electrons_per_atom": 4.9, "centre_eV": -1.26, "lower_mark_eV": -2.3, "upper_mark_eV": -0.4}, "N 2p": {"electrons_per_atom": 4.2, "centre_eV": -1.78, "lower_mark_eV": -2.9, "upper_mark_eV": -0.7}}, "states_at_the_fermi_level_per_eV_per_atom": 0.01, "mean_states_per_eV_per_atom_in_ranges_from_the_fermi_level": {"−1.5 to 0 eV": 0.88, "−0.3 to 0 eV": 0.11, "0 to 0.3 eV": 0.03, "0 to 1.5 eV": 0.3}, "shares_at_the_fermi_level_percent": {"N 2p": 34, "Ba 5d": 32, "Pu 5f": 15, "Th 6d": 10, "Th 5f": 4, "Pu 6d": 2, "the rest": 4}, "states_at_the_fermi_level_per_eV_per_atom_of_its_element": {"Ba 5d": 0.013, "Th 6d": 0.005, "Th 5f": 0.002, "Pu 6d": 0.004, "Pu 5f": 0.025, "N 2p": 0.007}}, "ground_state": {"method": "r²SCAN", "program": "our DFT code", "energy_above_hull_meV_per_atom": 47, "magnetic_order": "ferromagnetic", "kind_of_order_is_decided_in_this_method": false}, "notes_on_the_results": {"notes": ["Within 1.5 eV of the Fermi level the density of states, per eV and atom and averaged over about 0.1 eV, is highest (1.44) at −1.25 eV. Within 1.5 eV of the Fermi level it is lowest (0.010) at +0.05 eV.", "The remaining notes are on the crystal's structure and ground state.", "The magnetic order is undecided, since the lowest states are too close to rank with confidence.", "The ground state's bands, in r²SCAN, touch or overlap only slightly, and that functional can close a real gap."]}, "run_times": {"this_property": ["Our DFT code, r²SCAN single point with density of states, 2 runs (16 atoms, 6×6×6 k-mesh, 11×11×11 k-mesh for the density of states, spin-polarised): 78 s to 2.0 min each on 16 vCPUs (Intel Xeon).", "Of these, the runs added for the analysis of the shells (methods run: r²SCAN) used 32 vCPU-minutes.", "Of these, the runs added for the analysis of the Fermi level (methods run: r²SCAN) used 21 vCPU-minutes.", "A calculation may also rest on runs that weren't added for it."]}}